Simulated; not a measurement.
{"formula": "Fe3CuN", "space_group": "Pm-3m", "property": "magnetic ground state among collinear orders", "method": {"name": "r²SCAN", "program": "dft", "known_error": "On metals of V to Ni other than oxides and halides in our tests, it told rightly whether a magnet has a net moment or is an antiferromagnet in 82 of 96, made strong magnets' net moments 14% too large on average, and gave moments to 13 of 22 that have no magnetic order. Its competing phases and elements may have used any of our builds. Put on one zero, their energies agreed within 0.13 meV per atom in nine of ten, but about one magnetic run in fifty ended in another state."}, "notes": ["The moments are spins alone, and a site's is that within a sphere whose radius is about 0.4 of its atom's shortest bond.", "Moments that are too large can reverse the polarisation's sign, as they do in iron.", "In our tests r²SCAN made most magnetic metals' net moments too large, a few by over half. A weak moment can be several times too large, and even a large one may not be real."], "caution": "Some of these results are doubtful; see the notes after them.", "structure": {"cell": {"a": 3.785}, "sites": [["Fe", "3c", 0, 0.5, 0.5], ["Cu", "1a", 0, 0, 0], ["N", "1b", 0.5, 0.5, 0.5]], "relaxed_in": "r²SCAN", "starting_structure": "a calculated one, made by putting other elements into a structure from the Materials Project or the Crystallography Open Database and relaxing it with the learned potential PET-OMat"}, "values": {"magnetic_order": "ferromagnetic", "kind_of_order_is_decided_in_this_method": true, "net_moment_μB_per_formula_unit": 7.98, "magnetisation_T": 1.72, "site_moments_μB": {"Fe": 2.51, "Cu": 0.07, "N": 0.04}, "spin_polarisation_at_fermi_level_percent": -74, "list_of_orders": [{"order": "parallel spins", "energy_meV_per_magnetic_atom": 0}, {"order": "spins opposed in half of the Fe–Fe pairs at 2.68 Å and all of the bridged Fe–Fe pairs at 3.78 Å", "energy_meV_per_magnetic_atom": 48}, {"order": "spins opposed in 1/4 of the Fe–Fe pairs at 2.68 Å and half of the bridged Fe–Fe pairs at 3.78 Å", "energy_meV_per_magnetic_atom": 85}]}, "measured": ["Measured on CuFe3N (Pm-3m): saturation magnetisation 1.6992 T (300 K, 10 nm thick polycrystalline film).", "Measured on CuFe3N (antiperovskite, Pm-3m): saturation magnetisation 0.504 T (300 K, 80 nm thick polycrystalline film; value depends on thickness)."], "ground_state": {"method": "r²SCAN", "program": "dft", "energy_above_hull_meV_per_atom": 70}, "notes_on_the_results": {"notes": ["By their coarse meshes of k-points, the list's energies can be several meV off.", "The polarisation is averaged over about 0.1 eV, and is negative since it favours the minority spin.", "The pairs that N bridges at over 140° are Fe–N–Fe at 3.78 Å (180°).", "This is the lowest state found from eight collinear starts. The list's distances and energies, per Fe, are from rougher runs with fewer k-points, on the structure relaxed from parallel spins. With the two compared states relaxed and with the full k-points, the best other state lies 21 meV per Fe higher. The list leaves out further states, from +110 up.", "The best other state, which lay at +48 meV per Fe in the rougher runs, has relaxed into a structure that differs from the ground state's by a strain of up to 4.6%. A start with parallel spins that is relaxed from there reaches no clearly lower form."]}}